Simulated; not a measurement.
{"formula": "Rb6(AsF6)F6", "space_group": "R-3", "property": "Bader charges", "method": {"name": "r²SCAN, with Bader's analysis of the density", "program": "our DFT code", "known_error": "In our tests on over 100 crystals, our DFT code's and VASP's mean charges of an element differed by 0.01 e in the median, and by about 0.3 e at most, in perchlorates, where our DFT code's match a calculation with all the electrons."}, "notes": ["A Bader charge is not an oxidation state: in a salt it's usually smaller, and in an alloy it also counts how the atoms share the space.", "Our own script averages the atoms' charges, and gives any maximum of the density on a bond between two like atoms of a non-metal or metalloid to those atoms.", "Electrons between the atoms, as in an electride, count as an atom's unless the density has a maximum there.", "The remaining notes are on the crystal's structure and ground state.", "r²SCAN can give a metal moments that are too large, or that the real one lacks, and can choose the wrong order."], "caution": "The crystal's structure or ground state is in some doubt; see the notes after the results.", "structure": {"cell": {"a": 10.688, "c": 13.892}, "sites": [["Rb", "18f", 0.0081, 0.2636, 0.7536], ["As", "3a", 0, 0, 0], ["F", "18f", 0.0071, 0.2547, 0.2572], ["F", "18f", 0.0728, 0.1536, 0.0721]], "relaxed_in": "r²SCAN", "starting_structure": "a calculated one from the Alexandria database"}, "values": {"mean_charges_e": {"Rb": 0.91, "As": 3.27, "F": -0.73}, "mean_basin_volumes_Å3": {"Rb": 26.3, "As": 5.0, "F": 17.2}}, "ground_state": {"method": "r²SCAN", "program": "our DFT code", "energy_above_hull_meV_per_atom": 73, "magnetic_order": "ferromagnetic", "kind_of_order_is_decided_in_this_method": false}, "notes_on_the_results": {"notes": ["The basins leave out 19% of the cell, where the density is under 0.001 electrons per bohr³.", "The remaining notes are on the crystal's structure and ground state.", "The magnetic order is undecided, since the lowest states are too close to rank with confidence.", "The ground state's Fermi level lies about 0.1 eV below a gap of about 4.8 eV, with 1 hole between them for every 19 atoms. The crystal's carriers and moments are those of holes in its anions' p bands. A functional without exact exchange spreads such holes too far, and so can a hybrid on the same symmetric structure. A real crystal would probably trap them, on single anions or in bonds between two, and not be a magnetic metal."]}, "run_times": {"this_property": ["Our DFT code, r²SCAN single point with Bader charges (19 atoms, 200 k-points, spin-polarised): 44 s on 16 vCPUs (Intel Xeon)."]}}